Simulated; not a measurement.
{"formula": "Rb3Y3NpTe8", "space_group": "R-3m", "property": "refractive index and optical absorption", "method": {"name": "r²SCAN+rVV10 by independent particles, moved to HSE06's gap, without excitons, local fields, phonons or spin–orbit coupling", "program": "dft", "known_error": "We have no test on magnets, and in our tests on 54 other crystals with direct gaps over 1.2 eV, it missed the refractive index measured below the gap by 3% on average."}, "notes": ["Spin–orbit coupling, which is left out, splits a partly filled f shell, and may change the gap and this spectrum markedly.", "The onsets share the error of HSE06's gap. We have no test on such magnets, and in our tests on four magnetic dioxides of actinides HSE06 missed the measured gap by 0.3 eV on average.", "Coordinates of k are in the reciprocal axes of the conventional cell.", "The remaining notes are on the crystal's structure and ground state.", "A partly filled 5f shell has several states in r²SCAN, and a calculation can end in one that is up to 0.1 eV per atom above the lowest, with another gap and another ranking of the magnetic orders.", "The ground state's moments on neptunium are the spins alone, without the orbital moments that spin–orbit coupling brings. The real moments on neptunium, and their order, may be quite different, or they may vanish.", "With moments on an open 5f shell, the gap in r²SCAN+rVV10 was typically one to two thirds of HSE06's in our tests, both without spin–orbit coupling, which may narrow them.", "r²SCAN+rVV10 can choose the wrong magnetic order, or give one to a crystal that really has none."], "caution": "Some of these results are doubtful; see the notes after them.", "structure": {"cell": {"a": 8.841, "c": 25.82}, "sites": [["Rb", "9d", 0.5, 0, 0.5], ["Y", "9e", 0.5, 0, 0], ["Np", "3a", 0, 0, 0], ["Te", "6c", 0, 0, 0.2662], ["Te", "18h", 0.1663, 0.8337, 0.0672]], "relaxed_in": "r²SCAN+rVV10", "starting_structure": "a calculated one from the Alexandria database"}, "values": {"refractive_index_at_long_wavelengths": 2.44, "electronic_permittivity": 5.96, "refractive_index_at_589_nm": 3.05, "refractive_index_at_589_nm_by_polarisation": {"across c": 3.31, "along c": 2.46}, "birefringence_at_long_wavelengths": 0.224, "birefringence_at_589_nm": 0.854, "abbe_number": null, "onset_of_direct_absorption_at_1_per_μm_eV": 1.97, "onset_above_band_gap_eV": 0.68, "onset_of_direct_absorption_at_10_per_μm_eV": 2.16, "direct_absorption_at_589_nm_per_μm": 4.5, "efficiency_of_an_ideal_solar_cell_0.5_μm_thick_by_direct_absorption_percent": 17.0}, "ground_state": {"method": "r²SCAN+rVV10", "program": "dft", "energy_above_hull_meV_per_atom": 47, "magnetic_order": "ferromagnetic", "kind_of_order_is_decided_in_this_method": false}, "notes_on_the_results": {"notes": ["Every transition is moved up by 0.90 eV, which makes the least direct gap 1.57 eV, as in HSE06. The band gap in HSE06 is 1.29 eV, and without a phonon or the flip of a spin nothing is absorbed between the two.", "The transition across r²SCAN+rVV10's least direct gap, at a point near k = (0.33, 0.17, 0), is forbidden or nearly so: its Kane energy 2|p|²/m is under 0.01 eV. The first transition at that point whose mean Kane energy is 1 eV or more lies 2.32 eV higher.", "Direct absorption that is under 1 per μm, but can still matter in a thick piece, begins at the least direct gap of 1.57 eV.", "Some polarisation reaches 1 per μm at 1.61 eV, but from 1.65 to 1.97 eV none does, and only at 2.01 eV do they all. By axis, it is first reached at 1.61 eV across c and 2.01 eV along c. In between, the strongest absorption falls back to 0.26 per μm, at 1.82 eV.", "Up to 9 eV, the mean ε₂, smoothed by 0.1 eV, has peaks of 2.3 at 2.2 eV, 8.2 at 3.8 eV and 8.1 at 6.0 eV.", "Light of 589 nm lies above the direct gap, so the index there is the real part of a complex one, which we haven't tested and which can change fast with the wavelength. The mean index doesn't rise from 656 nm to 486, where it is 2.74 and 2.67, so it has no Abbe number.", "Sunlight (AM1.5G) offers 36.0 mA/cm² above the band gap of 1.29 eV, of which a film 500 nm thick on a mirror, with no reflection at its front, absorbs 18.9 by direct transitions. With only the radiative loss of a perfect absorber with that gap, a film's efficiency would be 17.0%. That is as uncertain as the absorption near the edge.", "The shift exceeds the gap that it corrects, so the strength of the absorption near the edge is uncertain. Where that absorption is strong, the index is uncertain too, even at long wavelengths. In a magnet one shift for all transitions is crude, and those within an ion's own shell, which colour many such crystals, are missing. With Np, spin–orbit coupling could lower the edge by anything from almost nothing to about 1.2 eV, and no value from this spectrum is corrected for that. If p, d or f levels of Np and Te form a band edge, spin–orbit coupling mixes them, which can brighten a weak or forbidden transition, though not one that parity forbids, and can shrink the spread between polarisations. r²SCAN+rVV10 misplaces the f levels of Np, so the transitions from or to them are unreliable.", "A weaker band lies below the main absorption, and the onset at 1 per μm may be either's.", "The remaining notes are on the crystal's structure and ground state.", "The magnetic order is undecided, since the lowest states are too close to rank with confidence.", "The magnetic order is in doubt, since the runs that ranked the orders may have filled the orbitals differently."]}, "run_times": {"this_property": ["HSE06 single point with band energies (15 atoms, 16 k-points, bands at 4 k-points, spin-polarised): 7.6 min on 16 vCPUs (Intel Xeon).", "HSE06 single point with band energies (15 atoms, 16 k-points, bands at 4 k-points, spin-polarised): 6.0 min on 32 vCPUs (Intel Xeon).", "PBEsol+U single point, 2 runs (15 atoms, 9 k-points, spin-polarised): 26 to 38 s each on 4 vCPUs (Intel Xeon).", "PBEsol+U search for the lowest filling of the orbitals (15 atoms, 9 k-points, spin-polarised, light settings): 40 s on 4 vCPUs (Intel Xeon).", "r²SCAN+rVV10 single point with independent-particle optics, 2 runs (15 atoms, 108 k-points, spin-polarised): 45 s (1 k-point for the optics, 54 empty bands) and 20 min (125 empty bands, k·p interpolation between the k-points) on 16 vCPUs (AMD EPYC).", "Together these used 11 vCPU-hours."]}}